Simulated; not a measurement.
{"formula": "HgGa2SeS3", "space_group": "P1", "property": "electric field gradients and quadrupole couplings", "method": {"name": "r²SCAN", "program": "dft", "known_error": "These runs use's own PAW data, which differ from the ground state's."}, "notes": ["The gradients are for atoms at rest. Vzz is the tensor's principal value of largest size. A coupling is the size of eQVzz/h, for the isotope's tabulated quadrupole moment Q (Stone, IAEA, INDC(NDS)-0833, 2021). A site's number counts its element's sites in the structure's order.", "Spin–orbit coupling is left out, which can move the gradients at and beside Hg. In our tests it moved some heavy elements' by next to nothing, and Bi's in Bi₂Se₃ by over half.", "We haven't compared a gradient at Hg with measurement, so the known error doesn't cover it.", "The remaining notes are on the crystal's structure and ground state.", "The gap in r²SCAN is typically 20 to 30% too narrow, by our tests."], "caution": "Some of these results are doubtful; see the notes after them.", "values": {"sites": {"Hg": {"Vzz_1e21_V_per_m2": 7.99, "asymmetry": 0.54, "Vzz_axis": "at 64° to its shortest bond (to S)", "isotope": "201Hg", "quadrupole_coupling_size_MHz": 74.8, "highest_NQR_line_MHz": 39.2}, "Ga1": {"Vzz_1e21_V_per_m2": 1.54, "asymmetry": 0.1, "isotope": "69Ga", "quadrupole_coupling_size_MHz": 6.36, "highest_NQR_line_MHz": 3.19}, "Ga2": {"Vzz_1e21_V_per_m2": -1.27, "asymmetry": 0.92, "isotope": "69Ga", "quadrupole_coupling_size_MHz": 5.27, "highest_NQR_line_MHz": 2.98}, "Se": {"Vzz_1e21_V_per_m2": -16.6, "asymmetry": 0.42}, "S1": {"Vzz_1e21_V_per_m2": -9.47, "asymmetry": 0.42, "isotope": "33S", "quadrupole_coupling_size_MHz": 15.9, "highest_NQR_line_MHz": 8.18}, "S2": {"Vzz_1e21_V_per_m2": -9.53, "asymmetry": 0.43, "isotope": "33S", "quadrupole_coupling_size_MHz": 16.0, "highest_NQR_line_MHz": 8.24}, "S3": {"Vzz_1e21_V_per_m2": -9.54, "asymmetry": 0.37, "isotope": "33S", "quadrupole_coupling_size_MHz": 16.0, "highest_NQR_line_MHz": 8.18}}}, "structure": {"cell": {"a": 5.615, "b": 5.678, "c": 6.495, "alpha": 114.86, "beta": 114.82, "gamma": 90.84}, "sites": [["Hg", "1a", 0, 0, 0], ["Ga", "1a", 0.2457, 0.7428, 0.4947], ["Ga", "1a", 0.4991, 0.5069, 0.0026], ["Se", "1a", 0.5983, 0.1395, 0.7122], ["S", "1a", 0.1402, 0.6011, 0.7341], ["S", "1a", 0.401, 0.4105, 0.2703], ["S", "1a", 0.8695, 0.8582, 0.2719]], "relaxed_in": "r²SCAN", "starting_structure": "a calculated one from the Open Quantum Materials Database"}, "ground_state": {"method": "r²SCAN", "program": "dft", "energy_above_hull_meV_per_atom": 3, "magnetic_order": "none"}, "notes_on_the_results": {"notes": ["Where the asymmetry is near 1, Vzz's sign and axis say little."]}, "run_times": {"this_property": ["r²SCAN single point with electric field gradients (7 atoms, 294 k-points): 34 s on 4 vCPUs (Intel Xeon)."]}}